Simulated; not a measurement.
{"formula": "C10H11MnO3", "space_group": "P2_1/m", "property": "refractive index and optical absorption", "method": {"name": "r²SCAN+rVV10 by independent particles, moved to HSE06's gap, without excitons, local fields, phonons or spin–orbit coupling", "program": "dft", "known_error": "In our tests on three crystals of molecules or rare-gas atoms the refractive index was 6 to 9% too high, partly because their relaxed cells are denser than the measured ones."}, "notes": ["The onsets rest on HSE06's gap, which is too narrow in such crystals, and leave out excitons, which lower a real edge and so take back much of that error, or reverse it. In our two tests, that gap lay 0.3 and 0.4 eV above the measured edge of absorption.", "Coordinates of k are in the reciprocal axes of the conventional cell.", "The remaining notes are on the crystal's structure and ground state.", "In a crystal of molecules, the gap in r²SCAN+rVV10 was typically 35 to 45% narrower than by G₀W₀ in our tests."], "values": {"refractive_index_at_long_wavelengths": 1.82, "electronic_permittivity": 3.31, "refractive_index_at_589_nm": 1.86, "refractive_index_at_589_nm_by_polarisation": {"at 40° from a": 1.84, "along b": 1.87, "at 34° from c": 1.89}, "birefringence_at_long_wavelengths": 0.031, "birefringence_at_589_nm": 0.046, "abbe_number": 26, "onset_of_direct_absorption_at_1_per_μm_eV": 5.03, "onset_above_band_gap_eV": 0.03, "onset_of_direct_absorption_at_10_per_μm_eV": 5.08, "direct_absorption_at_589_nm_per_μm": 0, "efficiency_of_an_ideal_solar_cell_0.5_μm_thick_by_direct_absorption_percent": 0.0}, "structure": {"cell": {"a": 5.743, "b": 13.034, "c": 6.319, "beta": 96.41}, "sites": [["Mn", "2e", 0.0949, 0.25, 0.0395], ["H", "2e", 0.3573, 0.25, 0.4664], ["H", "4f", 0.166, 0.5656, 0.8782], ["H", "4f", 0.2052, 0.001, 0.2414], ["H", "4f", 0.2027, 0.0268, 0.5144], ["H", "4f", 0.2834, 0.6835, 0.7818], ["H", "4f", 0.4269, 0.0787, 0.3782], ["C", "2e", 0.1835, 0.25, 0.3796], ["C", "2e", 0.8773, 0.25, 0.8162], ["C", "4f", 0.0877, 0.1526, 0.3153], ["C", "4f", 0.1293, 0.6408, 0.8093], ["C", "4f", 0.2408, 0.06, 0.3632], ["C", "4f", 0.2781, 0.1564, 0.9373], ["O", "2e", 0.7327, 0.25, 0.6742], ["O", "4f", 0.4002, 0.0979, 0.868]], "relaxed_in": "r²SCAN+rVV10", "starting_structure": "a measured one from the Crystallography Open Database"}, "ground_state": {"method": "r²SCAN+rVV10", "program": "dft", "energy_above_hull_meV_per_atom": 246, "magnetic_order": "none"}, "notes_on_the_results": {"notes": ["Every transition is moved up by 1.06 eV, which makes the least direct gap 5.01 eV, as in HSE06. That is also its band gap, to within 0.02 eV.", "The transition across r²SCAN+rVV10's least direct gap, at a point near k = (0.39, 0, 0.34), is weak: its Kane energy 2|p|²/m is 0.01 eV, as a mean over polarisations. The first transition at that point whose mean Kane energy is 1 eV or more lies 0.16 eV higher. But absorption is strong just above that gap, so the transition across the least direct gap doesn't describe the edge.", "The polarisations' onsets lie close together: their spread, from where one reaches 1 per μm to where all do, is 0.05 eV.", "Up to 12 eV, the mean ε₂, smoothed by 0.1 eV, has 7 peaks, of which the lowest in energy and the most prominent are 2.2 at 5.2 eV, 5.5 at 6.0 eV, 6.9 at 6.6 eV and 3.1 at 7.8 eV.", "The remaining notes are on the crystal's structure and ground state.", "Its volume ends 7% smaller than in the measured structure from which it began. The calculation leaves out thermal and zero-point expansion."]}, "run_times": {"this_property": ["HSE06 single point with band energies (50 atoms, 12 k-points, bands at 9 k-points): 29 s on 16 vCPUs (AMD EPYC).", "r²SCAN+rVV10 single point with independent-particle optics (50 atoms, 48 k-points, 24-point k-mesh for the optics, 211 bands, k·p interpolation between the k-points): 45 s on 16 vCPUs (AMD EPYC).", "r²SCAN+rVV10 single point with independent-particle optics (50 atoms, 48 k-points, 1 k-point for the optics, 85 empty bands): 26 s on 16 vCPUs (AMD EPYC).", "Together these used 27 vCPU-minutes."]}}